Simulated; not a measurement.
{"reaction": "Al(iPrCp)3 → Al(iPrCp)2 + iPrCp", "what": "Loss of iPrCp from tris(isopropylcyclopentadienyl)aluminium as a radical, in the gas", "ligands": {"iPrCp": "isopropylcyclopentadienyl"}, "about": "Each species is calculated as one uncharged molecule in vacuum, in its lowest form found, whatever its form in a real solid, liquid or vapour. Molecules are chosen to fill series, and some have never been made.", "series": ["Loss of iPrCp from M(iPrCp)3 as a radical, in the gas", "Loss of X from AlX3 as a radical, in the gas"], "method": {"program": "The DFT code, in Gaussian basis sets, with all electrons and scalar relativity (X2C).", "structures": "Shapes, conformers and spins were searched with the learned potential OrbMol-v2. The lowest few of each spin were then relaxed in PBE0-D3(BJ), which also gave the harmonic vibrations. That used x2c-TZVPPall on C and H, and the energies' basis on other atoms.", "energies": "Single points on those structures, each with a search for lower electronic states, in x2c-TZVPPall (quadruple zeta from K on) with added diffuse functions, and with no counterpoise correction. Open shells are unrestricted, and so is a singlet where that lowers it. Each species has the spin that is lowest in ωB97M-V, which is the main method. ωB97M(2) is a double hybrid.", "thermal_terms": "An ideal gas at 1 bar, of rigid rotors with PBE0-D3(BJ)'s unscaled harmonic vibrations. The entropy of modes under about 100 cm⁻¹ is damped by Grimme's formula. Only one conformer counts, so entropies and free energies of floppy molecules are rough. All the methods share these terms, and the spin–orbit shift.", "charges_and_bond_orders": "Intrinsic charges and spin populations come from the DFT code's own form of intrinsic atomic orbitals, and bond orders are Wiberg–Mayer indices in similar orbitals.", "spin_orbit_coupling": "Only degenerate radicals' first-order lowering is counted, from their PBE0 orbitals, or for a free atom from the DFT code's built-in PBE atom."}, "check_against_measurements": "This reaction counts as unchecked, as the check had too few cases like it. On 36 measured main-group bond enthalpies (nearly all to H, halogens or alkyls, and none of them to Ga or In), ωB97M-V is off by a mean of 10 kJ/mol (3.1%), and passes the marks that were set beforehand.", "check_of_the_search": "Of 139 random reactions that were searched again, with 2.5 times the effort and other random starts, 0 of 263 species and 2 of 32 saddles came out over 4 kJ/mol lower. The largest fall in a barrier was 41 kJ/mol (13%). The reaction enthalpies moved by a mean of 0.1 kJ/mol (0.04%). That leaves out 1 whose repeat hadn't ended.", "products_less_reactants": {"enthalpy_at_298_K_kJ_per_mol": {"ωB97M-V": 276.4, "PBE0-D3(BJ)": 263.4, "r²SCAN-D4": 254.7, "ωB97M(2)": 276.7}, "agreement": "The 4 values agree on its sign. They span 22 kJ/mol, or 8% of ωB97M-V's.", "its_parts_kJ_per_mol": {"ωB97M-V electronic energy": 286.5, "spin–orbit shift": 0.0, "PBE0-D3(BJ) zero-point energy": -11.3, "heating to 298 K": 1.2}, "PBE0-D3(BJ)_entropy_at_298_K_J_per_mol_K": 226, "ωB97M-V_Gibbs_energy_at_1_bar_kJ_per_mol": {"298 K": 209, "500 K": 161, "700 K": 113}, "D3(BJ)_dispersion's_part_of_PBE0's_value_kJ_per_mol": 42.0}, "the_broken_bond_in_PBE0-D3(BJ)": {"ligand": "iPrCp", "binds": "by 1 of its 5 possible donor atoms", "distances_Å": {"Al–C": [2.025, 2.635, 2.761, 3.371, 3.446]}, "sum_of_those_bonds'_orders": 0.83, "relaxed_force_constant_N_per_m": 160, "ligand's_intrinsic_charge_e": -0.4, "ligand's_Bader_charge_e": -0.75, "electronic_energy_to_part_the_unrelaxed_fragments_kJ_per_mol": 341, "their_relaxation_afterwards_kJ_per_mol": {"the rest": -32, "the ligand": -36}}, "ceilings_on_the_rate": {"method": "A rough ceiling, as no path was searched: the equilibrium constant, times the rate at which the two products would rejoin if every collision of hard spheres 5 Å across did so, and at most kT/h. A barrier to rejoining, a change of spin or the need to line up makes the real rate lower, perhaps by powers of ten. It's the forward rate alone, in the high-pressure limit, so a small molecule at a reactor's pressure can be far slower, and a surface far faster. The rates aren't checked against measurements, and an error of 10 kJ/mol changes one 8-fold at 300 °C. The methods share their entropies, whose error can be tenfold too, and isn't in the spread.", "200 °C": {"log10_of_the_rate_per_s": {"ωB97M-V": -8.8, "PBE0-D3(BJ)": -7.4, "r²SCAN-D4": -6.4, "ωB97M(2)": -8.9}, "spread_across_methods_in_powers_of_ten": 2.4, "in_ωB97M-V": {"set_by": "the products' parting", "ΔH_kJ_per_mol": 275, "log10_of_the_prefactor_of_exp(−ΔH/RT)_per_s": 21.5}}, "300 °C": {"log10_of_the_rate_per_s": {"ωB97M-V": -3.5, "PBE0-D3(BJ)": -2.3, "r²SCAN-D4": -1.5, "ωB97M(2)": -3.5}, "spread_across_methods_in_powers_of_ten": 2.0, "in_ωB97M-V": {"set_by": "the products' parting", "ΔH_kJ_per_mol": 274, "log10_of_the_prefactor_of_exp(−ΔH/RT)_per_s": 21.5}}, "400 °C": {"log10_of_the_rate_per_s": {"ωB97M-V": 0.3, "PBE0-D3(BJ)": 1.3, "r²SCAN-D4": 2.0, "ωB97M(2)": 0.3}, "spread_across_methods_in_powers_of_ten": 1.7, "in_ωB97M-V": {"set_by": "the products' parting", "ΔH_kJ_per_mol": 273, "log10_of_the_prefactor_of_exp(−ΔH/RT)_per_s": 21.5}}}, "species": [{"species": "Al(iPrCp)3", "name": "tris(isopropylcyclopentadienyl)aluminium", "formula": "C24H33Al", "spin": "singlet", "starts_relaxed": {"by the learned potential": 52, "by DFT, until clearly higher": 4}, "in_PBE0-D3(BJ)": {"bonds_to_the_centre": [{"ligand": "iPrCp", "count": 1, "binds": "by 2 of its 5 possible donor atoms", "distances_Å": {"Al–C": [2.088, 2.202, 2.705, 2.834, 3.079]}, "sum_of_those_bonds'_orders": 0.9, "ligand's_intrinsic_charge_e": -0.38}, {"ligand": "iPrCp", "count": 1, "binds": "by 1 of its 5 possible donor atoms", "distances_Å": {"Al–C": [2.025, 2.635, 2.761, 3.371, 3.446]}, "sum_of_those_bonds'_orders": 0.83, "relaxed_force_constant_N_per_m": 160, "ligand's_intrinsic_charge_e": -0.4}, {"ligand": "iPrCp", "count": 1, "binds": "by 2 of its 5 possible donor atoms", "distances_Å": {"Al–C": [2.125, 2.147, 2.741, 2.75, 3.051]}, "sum_of_those_bonds'_orders": 0.95, "ligand's_intrinsic_charge_e": -0.36}], "angles_degrees": {"iPrCp–Al–iPrCp": [115, 122, 123]}, "centre's_charge_e": {"intrinsic": 1.14, "Bader": 2.29}, "dipole_moment_D": 0.6, "highest_filled_level_eV": -5.99, "orbital_gap_eV": 5.43, "zero_point_energy_kJ_per_mol": 1323.3, "entropy_at_298_K_J_per_mol_K": 733, "strongest_harmonic_infrared_bands_[cm⁻¹,km/mol]": [[519, 127], [824, 391], [3042, 157], [3116, 155], [3122, 166]], "atoms_Å": "Al 0.000 0.000 0.000; C 1.981 -1.774 1.553; C 1.067 -2.388 0.689; C 1.381 -3.454 -0.318; C 0.436 -3.434 -1.511; C 1.374 -4.829 0.351; C -0.215 -1.842 0.961; C -0.054 -0.866 2.024; C 1.307 -0.855 2.365; H 3.050 -1.944 1.546; H 2.399 -3.273 -0.685; H 0.444 -2.467 -2.017; H 0.717 -4.201 -2.235; H -0.592 -3.632 -1.200; H 0.376 -5.060 0.731; H 1.657 -5.608 -0.360; H 2.067 -4.861 1.193; H -1.165 -2.224 0.617; H -0.864 -0.385 2.551; H 1.760 -0.203 3.098; C -3.004 -1.159 -1.000; C -3.375 -0.636 0.285; C -4.358 -1.289 1.212; C -3.859 -2.656 1.678; C -4.706 -0.416 2.406; C -2.667 0.520 0.488; C -1.773 0.740 -0.639; C -2.082 -0.333 -1.581; H -3.393 -2.072 -1.433; H -5.278 -1.456 0.638; H -3.618 -3.304 0.833; H -4.614 -3.160 2.284; H -2.957 -2.548 2.285; H -5.094 0.555 2.093; H -5.461 -0.898 3.030; H -3.826 -0.241 3.030; H -2.735 1.170 1.349; H -1.552 1.740 -0.998; H -1.642 -0.437 -2.562; C 0.824 2.154 -1.997; C 1.192 2.376 -0.667; C 1.006 3.644 0.112; C 2.347 4.319 0.389; C 0.244 3.406 1.413; C 1.761 1.177 -0.171; C 1.732 0.202 -1.252; C 1.138 0.840 -2.358; H 0.307 2.870 -2.623; H 0.411 4.321 -0.510; H 2.891 4.508 -0.538; H 2.205 5.271 0.905; H 2.974 3.684 1.020; H 0.102 4.341 1.958; H 0.794 2.721 2.063; H -0.739 2.971 1.223; H 2.332 1.062 0.738; H 2.261 -0.738 -1.251; H 0.933 0.373 -3.310"}}, {"species": "Al(iPrCp)2", "name": "bis(isopropylcyclopentadienyl)aluminium", "formula": "C16H22Al", "spin": "doublet", "⟨S²⟩_in_ωB97M-V": 0.751, "starts_relaxed": {"by the learned potential": 32, "by DFT, until clearly higher": 3}, "in_PBE0-D3(BJ)": {"bonds_to_the_centre": [{"ligand": "iPrCp", "count": 1, "binds": "by 5 of its 5 possible donor atoms", "distances_Å": {"Al–C": [2.24, 2.297, 2.337, 2.471, 2.484]}, "sum_of_those_bonds'_orders": 1.0, "ligand's_intrinsic_charge_e": -0.37}, {"ligand": "iPrCp", "count": 1, "binds": "by 4 of its 5 possible donor atoms", "distances_Å": {"Al–C": [2.212, 2.275, 2.416, 2.493, 2.591]}, "sum_of_those_bonds'_orders": 0.98, "ligand's_intrinsic_charge_e": -0.38}], "angles_degrees": {"iPrCp–Al–iPrCp": [150]}, "centre's_charge_e": {"intrinsic": 0.75, "Bader": 1.68}, "centre's_intrinsic_spin_population": 0.9, "dipole_moment_D": 0.63, "highest_filled_level_eV": -4.51, "orbital_gap_eV": 2.89, "zero_point_energy_kJ_per_mol": 880.9, "entropy_at_298_K_J_per_mol_K": 582, "strongest_harmonic_infrared_bands_[cm⁻¹,km/mol]": [[365, 127], [798, 192], [813, 100], [856, 128], [3122, 136]], "atoms_Å": "Al 0.000 0.000 0.000; C -0.011 -2.284 -0.978; C -0.791 -2.333 0.189; C -2.229 -2.752 0.268; C -2.335 -4.239 0.602; C -3.026 -1.918 1.262; C 0.034 -1.917 1.265; C 1.328 -1.639 0.755; C 1.289 -1.840 -0.643; H -0.370 -2.481 -1.977; H -2.663 -2.600 -0.726; H -3.378 -4.564 0.607; H -1.913 -4.440 1.590; H -1.789 -4.845 -0.122; H -2.963 -0.854 1.025; H -4.078 -2.210 1.254; H -2.655 -2.061 2.280; H -0.253 -1.859 2.304; H 2.183 -1.321 1.331; H 2.110 -1.692 -1.328; C 1.318 1.667 0.614; C 0.258 1.629 1.567; C 0.398 1.249 3.013; C 1.109 2.359 3.786; C -0.938 0.917 3.660; C -0.892 2.140 0.915; C -0.551 2.500 -0.399; C 0.805 2.198 -0.598; H 2.344 1.391 0.805; H 1.032 0.355 3.064; H 0.517 3.276 3.763; H 2.085 2.581 3.353; H 1.254 2.073 4.831; H -1.581 1.799 3.697; H -0.793 0.574 4.686; H -1.470 0.139 3.110; H -1.876 2.212 1.352; H -1.235 2.857 -1.153; H 1.363 2.327 -1.513"}}, {"species": "iPrCp", "name": "isopropylcyclopentadienyl radical", "formula": "C8H11", "smiles": "CC(C)C1=CC=C[CH]1", "spin": "doublet", "⟨S²⟩_in_ωB97M-V": 0.766}], "run_times": ["search over shapes, conformers and spins, with the learned potential OrbMol-v2, 3 runs (19 to 58 atoms): 40 to 1,448 s each on 4 vCPUs (AMD EPYC).", "PBE0-D3(BJ) relaxations and vibrations, in the DFT code (58 atoms): 1,055 s on 32 vCPUs (AMD EPYC).", "single points in four functionals, with PBE0's charges and bond orders, in the DFT code (58 atoms): 431 s on 32 vCPUs (AMD EPYC).", "PBE0-D3(BJ) relaxations and vibrations, in the DFT code (39 atoms): 874 s on 16 vCPUs (AMD EPYC).", "single points in four functionals, with PBE0's charges and bond orders, in the DFT code (39 atoms): 182 s on 16 vCPUs (AMD EPYC).", "PBE0-D3(BJ) relaxations and vibrations, in the DFT code (19 atoms): 66 s on 8 vCPUs (AMD EPYC).", "single points in four functionals, with PBE0's charges and bond orders, in the DFT code (19 atoms): 61 s on 8 vCPUs (AMD EPYC).", "PBE0-D3(BJ) single points of the two unrelaxed fragments, in the DFT code (39 atoms): 22 s on 16 vCPUs (AMD EPYC)."]}